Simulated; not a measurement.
{"material": "Si₀.₁₂₅Ge₀.₈₇₅/In₀.₄₃₇₅Ga₀.₅₆₂₅P₀.₉₃₇₅Sb₀.₀₆₂₅ on GaAs(110)", "family": "junctions between semiconductors of different families", "design": {"substrate": "GaAs", "face": "110", "first": "Si0.125Ge0.875", "second": "In0.4375Ga0.5625P0.9375Sb0.0625"}, "method": "VASP, version 6.6.1. Each layer is strained to the substrate's lattice and relaxed in r²SCAN+rVV10, an alloy as one quasirandom cell of 32 atoms. Its band edges are HSE06's, plus the shift that spin–orbit coupling gives the valence edge at Γ in r²SCAN. An alloy's conduction edge is the centre of its lowest valley, by our own unfolding of the cell's states. A cubic alloy's valence edge comes from the centre of its cell's three top levels, which our own code splits again by the standard three-band formula, with the parent crystals' calculated splitting under that strain and the cell's own strength of spin–orbit coupling. A superlattice of the two, of 24 to 128 atoms and relaxed in r²SCAN, lines them up by the electrostatic potential at its inner atoms. Our own optimiser moves the atoms, and a step whose electrons don't converge is discarded and repeated with another algorithm.", "check_against_measurements": {"summary": "Against 14 measured junctions between families, the barrier for holes missed by 0.38 eV on average and by up to 0.75. Ten have germanium or its tin alloy as one side, six of them from one laboratory, and all ten steps came out too large in size. Only two join a III–V to a II–VI, and both came out about 0.2 eV too small. The other two, with silicon and copper chloride, came out 0.6 eV too small, and silicon-rich layers were left out of these rules after that was seen. Ten were measured on (001), where the offset depends on the interface's make-up, and all were calculated on (110). Barriers for electrons missed by 0.34 on average, their changes were no better than predicting none, and the gaps weren't scored.", "properties": {"barrier for holes": {"bar": "missed, with values 0.38 eV off on average against a bar of 0.34, though its error in a change is 0.17 where predicting no change has 0.49", "least_change_taken_as_resolved": "0.65 eV"}}, "failed": {"barrier for electrons": "an error in a change of 0.34 eV, against a bar of 0.17 and 0.33 for predicting no change"}}, "no_result": "The superlattice's relaxation did not settle.", "run_times": ["r²SCAN+rVV10 relaxation of a strained layer in VASP, 2 runs (32 atoms): 1,934 to 2,662 s each on 16 vCPUs (AMD EPYC).", "r²SCAN and HSE06 levels of a strained layer in VASP, 2 runs (32 atoms): 1,882 to 2,656 s each on 16 vCPUs (AMD EPYC).", "r²SCAN levels of a strained layer, without and with spin–orbit coupling, in VASP, 2 runs (32 atoms): 516 to 1,233 s each on 16 vCPUs (AMD EPYC).", "r²SCAN relaxation of the superlattice in VASP, 3 runs (128 atoms): 5,478 to 5,560 s each on 60 vCPUs (AMD EPYC)."]}